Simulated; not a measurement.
{"formula": "TaZn2Ga4", "space_group": "I4/mmm", "property": "Bader charges", "method": {"name": "r²SCAN, with Bader's analysis of the density", "program": "our DFT code", "known_error": "In our tests on over 100 crystals, our DFT code's and VASP's mean charges of an element differed by 0.01 e in the median, and by about 0.3 e at most, in perchlorates, where our DFT code's match a calculation with all the electrons."}, "notes": ["A Bader charge is not an oxidation state: in a salt it's usually smaller, and in an alloy it also counts how the atoms share the space.", "Our own script averages the atoms' charges, and gives any maximum of the density on a bond between two like atoms of a non-metal or metalloid to those atoms.", "Electrons between the atoms, as in an electride, count as an atom's unless the density has a maximum there.", "The values leave out spin–orbit coupling."], "values": {"mean_charges_e": {"Ta": 0.77, "Zn": -0.04, "Ga": -0.17}, "mean_basin_volumes_Å3": {"Ta": 15.8, "Zn": 15.3, "Ga": 17.6}}, "structure": {"cell": {"a": 5.534, "c": 7.64}, "sites": [["Ta", "2a", 0, 0, 0], ["Zn", "4c", 0, 0.5, 0], ["Ga", "8f", 0.25, 0.25, 0.25]], "relaxed_in": "r²SCAN", "starting_structure": "a calculated one from the Alexandria database"}, "ground_state": {"method": "r²SCAN", "program": "our DFT code", "energy_above_hull_meV_per_atom": 26, "magnetic_order": "none"}, "run_times": {"this_property": ["Our DFT code, r²SCAN single point with Bader charges (7 atoms, 9×9×9 k-mesh): 16 s on 4 vCPUs (AMD EPYC)."]}}